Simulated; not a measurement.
{"formula": "Ba2Au2Al6Si3", "space_group": "I4mm", "property": "relaxed structure and formation energy", "method": {"name": "r²SCAN", "program": "our DFT code", "known_error": "On alloys and other crystals with few anions or none in our tests, it missed measured formation enthalpies by 0.05 eV per atom and volumes by 1.5% on average. Its competing phases and elements may have used any of our builds. Put on one zero, their energies agreed within 0.13 meV per atom in nine of ten, but about one magnetic run in fifty ended in another state."}, "notes": ["A learned potential took the relaxation's first steps, and DFT finished it. No distortion of lower symmetry was looked for, except any that an order of spins or orbitals brings, so the crystal may be unstable against one.", "The values with spin–orbit coupling rest on a further run, with no atom moved. All the others leave it out. In our tests on six compounds, our DFT code and VASP differed by 0.01 eV per atom on average in the coupling's effect on the formation energy.", "The hull is built from a list of measured and predicted phases of these elements, in the same method. Most of those were relaxed by a learned potential and then loosely by DFT, which in a few left the potential's cell as it was.", "In our tests the cohesive energies of 22 transition metals missed by 0.4 eV per atom on average, and a compound carries its elements' errors in proportion.", "The states at the Fermi level are averaged over about 0.1 eV.", "A label such as Ba1 counts that element's sites, in the structure's order.", "The formation energy is relative to bcc Ba, fcc Au, fcc Al and diamond Si.", "Our list of phases has no other structure of this formula, so none was compared."], "values": {"formation_energy_eV_per_atom": -0.437, "energy_above_hull_meV_per_atom": 33, "cohesive_energy_eV_per_atom": 4.01, "band_gap_eV": 0.0, "states_at_fermi_level_per_eV_per_atom": 0.33, "unenhanced_sommerfeld_coefficient_mJ_per_K2_per_mol_of_atoms": 0.78, "density_g_per_cm3": 5.63, "volume_Å3_per_atom": 20.75, "magnetic_order": "none", "formation_energy_with_spin_orbit_eV_per_atom": -0.453, "band_gap_with_spin_orbit_eV": 0.0, "states_at_fermi_level_with_spin_orbit_per_eV_per_atom": 0.33, "dimensions_of_bonding": 3, "is_polar": true, "nearest_neighbours_Å": {"Al–Si": 2.59, "Au–Al": 2.59, "Ba–Si": 3.36, "Ba–Au": 3.4}, "neighbours": {"Ba1": "8 Si (4 at 3.36 and 4 at 3.44 Å) and 8 Al (4 at 3.47 and 4 at 3.56 Å)", "Ba2": "4 Au at 3.40 Å, 4 Si at 3.43 Å and 8 Al (4 at 3.52 and 4 at 3.55 Å)", "Au1": "8 Al (4 at 2.59 and 4 at 2.66 Å) [cube]", "Au2": "4 Al at 2.61 Å, 1 Si at 2.75 Å and 4 Ba at 3.40 Å", "Al1": "2 Au at 2.59 Å, 2 Si at 2.64 Å, 5 Al (1 at 2.84 and 4 at 3.12 Å) and 2 Ba at 3.47 Å", "Al2": "4 Au (2 at 2.61 and 2 at 2.66 Å), 5 Al (1 at 2.84 and 4 at 3.12 Å) and 2 Ba at 3.52 Å", "Al3": "4 Si (2 at 2.59 and 2 at 2.60 Å), 4 Al at 3.12 Å and 4 Ba (2 at 3.55 and 2 at 3.56 Å)", "Si1": "4 Al at 2.59 Å, 1 Si at 2.66 Å and 4 Ba at 3.44 Å", "Si2": "4 Al at 2.64 Å, 1 Si at 2.66 Å and 4 Ba at 3.36 Å", "Si3": "4 Al at 2.60 Å, 1 Au at 2.75 Å and 4 Ba at 3.43 Å"}, "lowest_mixture_of_other_formulas": [{"formula": "BaAu4Al8Si", "space_group": "I4/mmm", "share_of_atoms": 0.51, "formation_energy_eV_per_atom": -0.52, "structure_is_by_analogy": true}, {"formula": "BaAl2Si2", "space_group": "Pnma", "share_of_atoms": 0.344, "formation_energy_eV_per_atom": -0.369, "structure_is_from": "the Materials Project"}, {"formula": "BaAlSi", "space_group": "P-6m2", "share_of_atoms": 0.097, "formation_energy_eV_per_atom": -0.469, "structure_is_from": "the Materials Project"}, {"formula": "Ba2AuSi3", "space_group": "Fddd", "share_of_atoms": 0.049, "formation_energy_eV_per_atom": -0.658, "structure_is_by_analogy": true}], "energy_above_that_mixture_meV_per_atom": 33}, "structure": {"cell": {"a": 4.419, "c": 27.629}, "sites": [["Ba", "2a", 0, 0, 0], ["Ba", "2a", 0, 0, 0.2986], ["Au", "2a", 0, 0, 0.1455], ["Au", "2a", 0, 0, 0.7498], ["Al", "4b", 0, 0.5, 0.0968], ["Al", "4b", 0, 0.5, 0.1994], ["Al", "4b", 0, 0.5, 0.3992], ["Si", "2a", 0, 0, 0.4482], ["Si", "2a", 0, 0, 0.5444], ["Si", "2a", 0, 0, 0.8495]], "relaxed_in": "r²SCAN", "before_relaxation": {"source": "a calculated one, made by putting other elements into a structure from the Materials Project or the Crystallography Open Database and relaxing it with the learned potential PET-OMat", "space_group": "I4mm", "cell": {"a": 4.461, "c": 27.583}, "sites": [["Ba", "2a", 0, 0, 0], ["Ba", "2a", 0, 0, 0.2999], ["Au", "2a", 0, 0, 0.1447], ["Au", "2a", 0, 0, 0.7489], ["Al", "4b", 0, 0.5, 0.0959], ["Al", "4b", 0, 0.5, 0.1991], ["Al", "4b", 0, 0.5, 0.4015], ["Si", "2a", 0, 0, 0.4511], ["Si", "2a", 0, 0, 0.5447], ["Si", "2a", 0, 0, 0.8519]]}}, "notes_on_the_results": {"notes": ["No moments survive from a start with parallel spins."]}, "run_times": {"relaxation_and_ground_state": ["Our DFT code, r²SCAN single point, 4 runs (13 atoms): from 10 s (128 k-points, light settings) to 26 s (324 k-points) on 4 vCPUs (AMD EPYC), summing to 71 s.", "Our DFT code, r²SCAN relaxation (13 atoms, 144 k-points, 6 steps): 11 s on 16 vCPUs (AMD EPYC).", "Our DFT code, r²SCAN single point with band energies (13 atoms, 243 k-points, bands at 127 k-points): 14 s on 16 vCPUs (AMD EPYC).", "Our DFT code, r²SCAN single point with density of states (13 atoms, 147 k-points, 1,176-point k-mesh for the density of states): 18 s on 16 vCPUs (AMD EPYC).", "Our DFT code, r²SCAN+SOC single point with density of states (13 atoms, 147 k-points, 1,176-point k-mesh for the density of states): 48 s on 16 vCPUs (AMD EPYC).", "Together these used 29 vCPU-minutes."]}}